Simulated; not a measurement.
{"formula": "ZrTi3As2P2", "space_group": "P3m1", "property": "optical response and colour of a metal", "method": {"name": "r²SCAN", "program": "dft", "known_error": "In our tests on 21 metals, its reflectance near 633 nm missed the measured one by 4 percentage points in the median, but by 19 to 28 in copper, TiN and AuAl₂, and in an earlier test by 38 in VN."}, "notes": ["The spectrum is that of independent particles, without local fields or spin–orbit coupling. The free electrons' damping isn't calculated, but taken as 0.1 eV. The transitions between bands are smeared by 0.1 eV, and their lifetimes, which would smooth peaks and dips, are left out.", "A reflectance is a flat surface's at normal incidence, and the colour is that of its mirror reflection in daylight. They and ε are means over polarisations. The film is free-standing and has that mean ε, and the sunlight is AM1.5G. The sphere is far smaller than the wavelength, and a value for a range is a mean over photon energy.", "The lowest plasmon is taken as the first energy at which ε₁ rises through zero with an ε₂ under 2, or under 5 if that zero is sharp. The strongest peak of energy loss can lie far higher. Over 8 eV ε₁ often grazes zero, so the plasmon can be many eV wide, and another zero could have counted. Its energy hasn't been tested against measurement."], "values": {"unscreened_plasma_energy_of_free_electrons_eV": 2.61, "least_unscreened_plasma_energy_over_polarisations_eV": 1.96, "polarisation_of_plasmon_and_onset": "across c", "lowest_plasmon_eV": 19.38, "interband_onset_eV": null, "reflectance_percent": {"450 nm": 45, "550 nm": 48, "633 nm": 52, "650 nm": 52}, "permittivity_at_633_nm": {"ε1": 0.84, "ε2": 21}, "interband_ε2": {"0.5 eV": 46, "0.75 eV": 40, "1 eV": 34, "1.25 eV": 28, "1.5 eV": 24, "2 eV": 20, "3 eV": 16, "5 eV": 9.1}, "colour_CIELAB": {"L*": 75, "a*": 1, "b*": 3, "C*": 3}, "sunlight_absorbed_by_an_opaque_piece_percent": 47, "daylight_through_a_10_nm_film_percent": 27, "width_of_hyperbolic_range_eV": 0.0, "absorption_of_a_small_sphere_in_water_um2_per_um3": {"400 to 700 nm": 14, "700 to 1350 nm": 5.3}, "mean_interband_ε2_from_800_to_2500_nm": 34}, "structure": {"cell": {"a": 3.609, "c": 12.084}, "sites": [["Zr", "1a", 0, 0, 0], ["Ti", "1a", 0, 0, 0.2836], ["Ti", "1b", "1/3", "2/3", 0.4994], ["Ti", "1b", "1/3", "2/3", 0.7694], ["As", "1a", 0, 0, 0.6341], ["As", "1b", "1/3", "2/3", 0.1497], ["P", "1c", "2/3", "1/3", 0.3916], ["P", "1c", "2/3", "1/3", 0.8748]], "relaxed_in": "r²SCAN", "starting_structure": "a calculated one from the Open Quantum Materials Database"}, "ground_state": {"method": "r²SCAN", "program": "dft", "energy_above_hull_meV_per_atom": 12, "magnetic_order": "none"}, "notes_on_the_results": {"notes": ["The free electrons' plasma energy is 2.61 eV (2.9 across c and 2.0 along c). The plasmon is given for light polarised across c, where the crystal conducts best. That polarisation's ε₁ first rises through zero at 0.63 eV, but with an ε₂ of 46 that is too damped to count as a plasmon. The lowest zero that is sharp, or has little loss, is the plasmon at 19.38 eV.", "For light polarised across c, the ε₂ of the transitions between bands is already over 1 at 0.3 eV, the lowest energy that is looked at, so no onset is given. A clear window, in which it stays under 1 just above the plasmon, is looked for only where the plasmon lies under 5 eV.", "At 633 nm, by axis, ε is 3.5 + 15i across c and −4.5 + 32i along c. Depending on the polarisation, it reflects 46% across c and 63% along c, a contrast of 17 points.", "The absorption of a small sphere of it in water has no strong, clear peak between 0.5 and 5 eV, but rises to 56 μm² per μm³ by 5 eV. The sphere's plasmon needs ε₁ near −3.5 and a small ε₂.", "From 1.88 eV to 2.89 eV, ε₁ is negative for one polarisation and positive for another, and that is the widest of several such stretches. But to count as hyperbolic it has to be larger in size than ε₂ in both, and no such range is 0.05 eV wide. Within that stretch it comes nearest at 2.16 eV, where ε is 5.3 + 14i across c and −6.9 + 22i along c."]}, "run_times": {"this_property": ["r²SCAN single point with independent-particle optics (8 atoms, 576 k-points, 107 bands, k·p interpolation between the k-points): 84 s on 4 vCPUs (AMD EPYC)."]}}